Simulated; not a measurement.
{"formula": "V4O5F7", "space_group": "P1", "property": "effective masses", "method": {"name": "r²SCAN+U without spin–orbit coupling or phonons, as the bare bands' conductivity masses, averaged over each edge's carriers at 300 K", "program": "The DFT code and BoltzTraP2 26.3.1"}, "notes": ["A carrier's mass is the harmonic mean over directions.", "The distance to the next band is the least at one k-point, among the states within 0.1 eV of the edge.", "The moments are held in their order, which a real crystal may have lost at 300 K. Another order, even of nearly the same energy, can halve or double a heavy mass.", "Values are capped at 50 mₑ. A heavier mass is only rough, and the interpolation's noise can make it far too light.", "These masses can depend strongly on the U, and with the same U two codes differed by a quarter in one of our tests. Real carriers in such a crystal may hop as small polarons, which are left out.", "The remaining notes are on the crystal's structure and ground state.", "In our tests on five chlorides and bromides, the gap in r²SCAN with a U was up to 1.5 eV too narrow. We have tested no fluoride, whose gap may be several eV too narrow.", "r²SCAN+U can choose the wrong magnetic order, or give one to a crystal that really has none.", "A U can give moments to a compound with one d electron that really has none, as it does the metal SrVO₃, and VO₂, whose ions really pair."], "caution": "Some of these results are doubtful; see the notes after them.", "structure": {"cell": {"a": 5.074, "b": 5.25, "c": 7.391, "alpha": 92.66, "beta": 89.9, "gamma": 90.77}, "sites": [["V", "1a", 0, 0, 0], ["V", "1a", 0.0219, 0.9692, 0.4971], ["V", "1a", 0.4785, 0.4702, 0.9218], ["V", "1a", 0.5227, 0.4709, 0.4191], ["O", "1a", 0.0878, 0.9631, 0.7088], ["O", "1a", 0.1995, 0.2571, 0.0028], ["O", "1a", 0.4209, 0.4659, 0.7077], ["O", "1a", 0.5906, 0.4742, 0.2068], ["O", "1a", 0.9189, 0.9763, 0.2095], ["F", "1a", 0.1939, 0.6579, 0.4117], ["F", "1a", 0.2904, 0.7705, 0.0051], ["F", "1a", 0.3239, 0.1543, 0.4112], ["F", "1a", 0.6905, 0.7844, 0.5041], ["F", "1a", 0.7003, 0.1644, 0.9136], ["F", "1a", 0.7983, 0.6826, 0.9183], ["F", "1a", 0.8222, 0.2843, 0.504]], "relaxed_in": "r²SCAN+U (U = 1 eV on V)", "starting_structure": "a calculated one from the Materials Project"}, "values": {"electron_mass_mₑ": 6.2, "electron_masses_by_direction_mₑ": {"along c": 2.7, "at 14° from [110]": 14, "at 15° from [1−10]": 20}, "electron_density_of_states_mass_mₑ": 6.7, "effective_density_of_conduction_states_at_300_K_per_cm3": 4.3e+20, "distance_to_the_next_conduction_band_of_its_spin_eV": 0.14, "hole_mass_mₑ": 9.2, "hole_masses_by_direction_mₑ": {"along [110]": 3.2, "at 2° from [1−10]": "over 50", "normal to the ab plane": "over 50"}, "hole_density_of_states_mass_mₑ": 12, "effective_density_of_valence_states_at_300_K_per_cm3": 1.1e+21, "distance_to_the_next_valence_band_of_its_spin_eV": 0.13}, "ground_state": {"method": "r²SCAN+U", "program": "dft", "energy_above_hull_meV_per_atom": 25, "magnetic_order": "antiferromagnetic", "kind_of_order_is_decided_in_this_method": false}, "notes_on_the_results": {"notes": ["Holes: 3.22 mₑ along [110], 72 at 2° from [1−10] and over 4400 normal to the ab plane, with a harmonic mean of 9.23. Their density-of-states mass, with all bands and valleys, is 12.3 mₑ. At the edge's own wavevector, the next band of its spin lies 0.31 eV lower. Among the states within 0.1 eV of the edge, that vertical distance falls to about 0.13 eV.", "HSE06 puts a band edge in another valley, so the masses may differ from these.", "The gap of these bands, 1.42 eV, is well under HSE06's, 3.05, but HSE06 can overstate the gaps of such compounds, so either may be the nearer.", "The magnetic cell is twice as large as the crystal's primitive cell. That folds the bands, so the next band can be the same one, brought from another wavevector.", "The remaining notes are on the crystal's structure and ground state.", "Another structure of this formula, one from the Materials Project in space group P1 too but with its atoms arranged differently, lies 20 meV per atom below the crystal.", "The magnetic order is undecided, since the lowest states are too close to rank with confidence."], "on_the_method": {"known_error": "We have no test on magnets or on bands as narrow as its electrons' and holes', whose masses depend strongly on the functional and the U, and whose real carriers often hop as small polarons."}}, "run_times": {"this_property": ["r²SCAN+U single point with band energies, 5 runs (32 atoms, 96 k-points, spin-polarised): from 63 s (bands at 68 k-points) to 4.0 min (bands at 320 k-points) on 16 vCPUs (AMD EPYC), summing to 14 min.", "BoltzTraP2, band interpolation and Boltzmann transport (32 atoms, 16 bands, 575 irreducible k-points): 9 s on 4 vCPUs (Intel Xeon).", "Together these used 3.6 vCPU-hours."]}}